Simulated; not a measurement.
{"material": "amorphous Al₆₄P₂₅B₁₁ oxide", "family": "silicate glasses and oxynitrides", "design": {"base": "Al", "second": "P", "second_percent": 25, "third": "B", "third_percent": 11, "fourth": null, "fourth_percent": 0, "nitrogen": 0}, "nominal_atomic_percent": {"Al": 23.27, "B": 4.0, "O": 63.64, "P": 9.09}, "method": "One cell of this glass, which learned potentials quenched from the melt and DFT then relaxed. One cell's values scatter about the glass's. Springs kept the hot anions from pairing. So fast a quench leaves more disorder than a real glass has, and the composition may really crystallise or unmix. VASP then calculated the cells in r²SCAN+rVV10 at one k-point, without spin. A learned potential proposes how the ions follow a strain or a field, and directions in which it slides are pinned. That can leave one cell's modulus a fifth too high. The moduli are Voigt's averages, an upper bound. Neighbours are counted within 1.32 times the cation's usual distance to its three nearest anions, and their means are over the cations. The mean bond length averages each kind of bond's median. The formation energy is from the elements' crystals and molecules, with no correction. The electrons' responses are plain r²SCAN's. The spectrum is of independent electrons on a finer mesh, with the empty bands raised by HSE06's shift. Tauc's line is fitted where α is 30,000 to 200,000 per cm, and no gap is given where it ends well below the cells' lowest transitions. The index is at 633 nm, from ε∞ in a finite field, with that spectrum's dispersion.", "check_against_measurements": {"summary": "Against measurements on dense films and bulk glasses of oxides and oxynitrides, this method's mean error, and its root-mean-square error in a change, were: density 1% low and 5% (45 cases); Young's modulus 18% low and 21% (29 cases); index 1% high and 3% (34 cases); dielectric constant κ 3% low and 37% (76 cases); Tauc gap 13% low and 23% (31 cases, and 1 with no value). Over amorphous materials of all sorts, they were 1% high and 2% for 50 bond lengths, and 1% high and 13% for 53 coordination numbers. No formation energy or thermal conductivity was compared.", "properties": {"density": {"bar": "met", "least_change_taken_as_resolved": "12%"}, "Young's modulus": {"bar": "missed, with an error in a change of 21% (23% among films), against a bar of 11% and 64% for predicting no change", "least_change_taken_as_resolved": "26%"}, "refractive index": {"bar": "missed, with an error in a change of 4.1% among films, against a bar of 3.5% and 19% for predicting no change", "least_change_taken_as_resolved": "7%"}, "dielectric constant κ": {"bar": "missed, with an error in a change of 37% (45% among films), against a bar of 15% and 90% for predicting no change", "least_change_taken_as_resolved": "57%"}, "Tauc gap": {"bar": "missed, with an error in a change of 23%, against a bar of 9% and 39% for predicting no change", "least_change_taken_as_resolved": "26%"}, "mean bond length": {"bar": "missed, with an error in a change of 2.7% among films, against a bar of 2% and 22% for predicting no change", "least_change_taken_as_resolved": "4%"}, "mean coordination number": {"bar": "missed, with an error in a change of 13% (15% among films), against a bar of 10% and 69% for predicting no change", "least_change_taken_as_resolved": "17%"}}}, "atoms_in_the_cell": {"Al": 23, "B": 4, "O": 63, "P": 9}, "density_g_per_cm3": 2.766, "youngs_modulus_gpa": 101.756, "mean_coordination": 4.222, "mean_bond_length_angstrom": 1.692, "formation_energy_ev_per_atom": -2.906, "static_dielectric_constant": 5.84, "refractive_index": 1.582, "tauc_gap_ev": 6.776, "bulk_modulus_gpa": 67.737, "shear_modulus_gpa": 40.714, "electronic_dielectric_constant": 2.473, "hse06_gap_between_levels_at_gamma_ev": 5.844, "failures": [], "structure_from_the_learned_potential": {"cubic_cell_side_angstrom": 10.522, "positions_angstrom": {"Al": [[6.475, 1.85, 4.593], [1.179, 7.607, 8.861], [9.211, 8.648, 2.837], [1.6, 1.888, 9.399], [5.285, 2.322, 1.143], [0.698, 4.048, 6.889], [3.918, 3.64, 9.227], [5.433, 0.697, 9.517], [5.939, 8.884, 8.343], [4.08, 6.372, 2.187], [1.482, 8.058, 3.746], [6.528, 9.626, 1.189], [7.666, 1.339, 7.493], [2.364, 1.325, 1.875], [8.365, 8.791, 10.14], [2.63, 9.913, 9.574], [4.92, 7.705, 4.954], [6.269, 6.339, 6.974], [9.145, 0.18, 5.496], [0.626, 1.025, 7.092], [1.31, 6.107, 2.059], [10.357, 2.31, 2.082], [7.594, 4.072, 8.991]], "B": [[0.555, 0.113, 3.998], [6.971, 3.956, 2.835], [8.918, 5.562, 7.336], [2.564, 3.622, 1.106]], "O": [[3.657, 6.72, 5.67], [5.038, 6.607, 0.667], [9.579, 10.133, 3.792], [0.24, 3.596, 5.25], [5.66, 0.805, 3.469], [2.335, 7.518, 7.575], [6.296, 3.556, 1.752], [8.0, 8.404, 8.261], [5.985, 0.719, 0.729], [9.107, 7.214, 10.435], [1.381, 2.953, 1.582], [6.694, 3.002, 7.522], [7.643, 5.533, 7.828], [8.931, 1.734, 1.184], [7.032, 6.023, 5.319], [9.273, 5.495, 4.516], [7.406, 5.313, 2.854], [8.953, 10.491, 9.874], [2.333, 0.761, 0.173], [9.659, 3.544, 3.053], [9.591, 4.427, 7.403], [3.44, 0.168, 2.644], [4.987, 2.393, 9.884], [4.085, 2.954, 7.629], [3.872, 5.383, 9.329], [4.436, 9.388, 4.596], [0.133, 7.659, 2.668], [0.805, 1.036, 2.864], [1.922, 5.253, 6.711], [1.218, 2.61, 7.676], [7.561, 1.01, 5.653], [3.626, 2.678, 1.672], [5.359, 9.139, 2.348], [4.351, 9.864, 9.09], [5.209, 2.618, 5.531], [9.408, 6.764, 6.87], [1.923, 8.455, 10.113], [5.266, 4.894, 6.78], [8.211, 9.167, 1.473], [1.276, 7.244, 5.308], [0.336, 0.788, 5.34], [6.581, 8.949, 10.105], [8.888, 4.721, 10.019], [5.098, 6.728, 3.522], [0.371, 6.068, 9.183], [1.519, 9.687, 4.111], [9.374, 0.899, 7.276], [10.446, 2.005, 9.865], [5.834, 8.027, 6.552], [2.442, 3.359, 10.082], [2.797, 5.013, 1.498], [8.079, 7.562, 3.682], [10.425, 8.635, 8.114], [2.589, 7.246, 2.604], [6.47, 0.219, 8.149], [6.162, 4.795, 9.788], [8.029, 2.228, 9.332], [8.987, 9.014, 6.04], [0.053, 5.499, 1.035], [5.626, 6.999, 8.717], [7.237, 3.204, 3.903], [1.027, 5.161, 3.536], [1.701, 0.337, 8.334]], "P": [[7.871, 6.127, 4.079], [5.186, 5.99, 9.813], [5.299, 3.39, 6.817], [9.837, 5.872, 10.295], [9.202, 8.253, 7.308], [4.676, 10.136, 3.292], [2.29, 6.684, 6.299], [10.352, 4.427, 4.064], [9.094, 1.437, 10.209]]}}, "structure_relaxed_by_dft": {"cubic_cell_side_angstrom": 10.541, "positions_angstrom": {"Al": [[6.525, 1.819, 4.595], [1.17, 7.64, 8.885], [9.21, 8.671, 2.849], [1.596, 1.883, 9.426], [5.3, 2.364, 1.086], [0.7, 4.042, 6.887], [3.892, 3.627, 9.195], [5.441, 0.693, 9.518], [5.955, 8.891, 8.355], [4.075, 6.404, 2.175], [1.477, 8.073, 3.743], [6.486, 9.647, 1.195], [7.702, 1.34, 7.522], [2.384, 1.364, 1.897], [8.347, 8.802, 10.186], [2.643, 9.938, 9.607], [4.922, 7.688, 4.964], [6.281, 6.34, 6.988], [9.183, 0.18, 5.523], [0.645, 1.018, 7.114], [1.304, 6.125, 2.055], [10.379, 2.323, 2.075], [7.613, 4.078, 9.005]], "B": [[0.566, 0.123, 3.999], [6.996, 3.949, 2.823], [8.935, 5.577, 7.342], [2.568, 3.657, 1.092]], "O": [[3.674, 6.716, 5.718], [5.026, 6.609, 0.654], [9.594, 10.15, 3.81], [0.239, 3.61, 5.247], [5.809, 0.648, 3.533], [2.305, 7.522, 7.586], [6.336, 3.558, 1.725], [8.001, 8.415, 8.293], [5.974, 0.736, 0.721], [9.077, 7.215, 10.465], [1.393, 2.973, 1.592], [6.708, 2.994, 7.548], [7.656, 5.534, 7.835], [8.935, 1.753, 1.192], [7.05, 6.04, 5.33], [9.285, 5.494, 4.525], [7.423, 5.315, 2.874], [8.941, 10.501, 9.926], [2.359, 0.765, 0.197], [9.681, 3.558, 3.046], [9.622, 4.448, 7.403], [3.483, 0.344, 2.802], [4.996, 2.404, 9.854], [4.093, 2.96, 7.594], [3.91, 5.364, 9.325], [4.42, 9.35, 4.58], [0.118, 7.685, 2.671], [0.802, 1.053, 2.867], [1.912, 5.258, 6.709], [1.207, 2.612, 7.703], [7.617, 1.035, 5.688], [3.651, 2.728, 1.633], [5.209, 9.172, 2.252], [4.357, 9.885, 9.096], [5.268, 2.608, 5.524], [9.411, 6.796, 6.893], [1.924, 8.48, 10.14], [5.305, 4.883, 6.771], [8.169, 9.173, 1.502], [1.303, 7.256, 5.303], [0.36, 0.774, 5.364], [6.568, 8.972, 10.126], [8.918, 4.726, 10.022], [5.098, 6.726, 3.52], [0.351, 6.111, 9.213], [1.525, 9.705, 4.085], [9.413, 0.888, 7.315], [10.472, 1.958, 9.918], [5.845, 8.03, 6.564], [2.426, 3.37, 10.077], [2.785, 5.052, 1.48], [8.106, 7.563, 3.695], [10.426, 8.654, 8.153], [2.582, 7.267, 2.604], [6.494, 0.218, 8.164], [6.212, 4.821, 9.826], [8.064, 2.23, 9.348], [9.0, 9.045, 6.082], [0.034, 5.529, 1.04], [5.641, 7.001, 8.734], [7.26, 3.175, 3.879], [1.009, 5.183, 3.528], [1.717, 0.338, 8.364]], "P": [[7.887, 6.133, 4.092], [5.21, 5.986, 9.827], [5.33, 3.382, 6.81], [9.838, 5.893, 10.32], [9.206, 8.275, 7.343], [4.682, 10.148, 3.315], [2.293, 6.687, 6.312], [10.367, 4.437, 4.062], [9.104, 1.428, 10.244]]}}, "run_times": ["melt and quench on the learned potential PET-MAD-S 1.6, 6 runs (99 atoms): 6,746 to 7,135 s each on 4 vCPUs (AMD EPYC).", "r²SCAN+rVV10 relaxation in VASP, 6 runs (99 atoms): 159 to 394 s each on 16 vCPUs (AMD EPYC, Intel Xeon).", "r²SCAN response to a field in VASP, 4 runs (99 atoms): 501 to 1,699 s each on 16 vCPUs (AMD EPYC, Intel Xeon).", "r²SCAN+rVV10 force constants in VASP, 4 runs (99 atoms): 382 to 448 s each on 16 vCPUs (AMD EPYC, Intel Xeon).", "r²SCAN+rVV10 elastic constants in VASP, 5 runs (99 atoms): 501 to 1,023 s each on 16 vCPUs (AMD EPYC, Intel Xeon).", "HSE06 levels in VASP, 4 runs (99 atoms): 103 to 158 s each on 16 vCPUs (AMD EPYC, Intel Xeon).", "r²SCAN optical spectrum in VASP, 4 runs (99 atoms): 340 to 656 s each on 16 vCPUs (AMD EPYC).", "r²SCAN+rVV10 elastic constants in VASP, with no result: 601 s on 16 vCPUs (AMD EPYC)."]}